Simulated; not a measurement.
{"formula": "RbPbAs", "space_group": "P6_3mc", "property": "relaxed structure and formation energy", "method": {"name": "r²SCAN+rVV10", "program": "our DFT code"}, "notes": ["A learned potential took the relaxation's first steps, and DFT finished it. No distortion of lower symmetry was looked for, except any that an order of spins or orbitals brings, so the crystal may be unstable against one.", "The values with spin–orbit coupling rest on a further run, with no atom moved. All the others leave it out. In our tests on six compounds, our DFT code and VASP differed by 0.01 eV per atom on average in the coupling's effect on the formation energy.", "The hull is built from a list of measured and predicted phases of these elements, in the same method. Most of those were relaxed by a learned potential and then loosely by DFT, which in a few left the potential's cell as it was.", "Without spin–orbit coupling, which lowers free atoms of Tl, Pb, Bi and Po, the cohesive energy is too high.", "The formation energy is relative to bcc Rb, fcc Pb and grey As.", "Our list of phases has no other structure of this formula, so none was compared.", "Its two gaps alone don't show whether spin–orbit coupling has inverted the bands.", "Without spin–orbit coupling, the gap in r²SCAN+rVV10 of a compound of Pb, Bi or Po can be far wider than the real one, as it is in PbTe and Bi₂Te₃.", "With spin–orbit coupling a gap in r²SCAN+rVV10 is usually too narrow, unless the bands are inverted, so it needn't be nearer the real one than the gap without."], "caution": "Some of these results are doubtful; see the notes after them.", "structure": {"cell": {"a": 4.307, "c": 12.937}, "sites": [["Rb", "2b", "1/3", "2/3", 0], ["Pb", "2a", 0, 0, 0.2221], ["As", "2b", "1/3", "2/3", 0.3256]], "relaxed_in": "r²SCAN+rVV10", "before_relaxation": {"source": "a calculated one, made by putting other elements into a structure from the Materials Project or the Crystallography Open Database and relaxing it with the learned potential PET-OMat", "space_group": "P6_3mc", "cell": {"a": 4.42, "c": 13.173}, "sites": [["Rb", "2b", "1/3", "2/3", 0], ["Pb", "2a", 0, 0, 0.2277], ["As", "2b", "1/3", "2/3", 0.329]]}}, "values": {"formation_energy_eV_per_atom": -0.453, "energy_above_hull_meV_per_atom": 0, "cohesive_energy_eV_per_atom": 2.78, "band_gap_eV": 0.57, "gap_is_direct": false, "least_direct_gap_eV": 0.75, "density_g_per_cm3": 5.87, "volume_Å3_per_atom": 34.64, "magnetic_order": "none", "formation_energy_with_spin_orbit_eV_per_atom": -0.438, "band_gap_with_spin_orbit_eV": 0.35, "least_direct_gap_with_spin_orbit_eV": 0.43, "dimensions_of_bonding": 3, "is_polar": true, "nearest_neighbours_Å": {"Pb–As": 2.82, "Rb–As": 3.36}, "neighbours": {"Rb": "3 As at 3.36 Å [RbAs₃, with angles of 80°; 1 more As at 4.21 Å]", "Pb": "3 As at 2.82 Å [PbAs₃ trigonal pyramid]", "As": "3 Pb at 2.82 Å and 3 Rb at 3.36 Å [AsPb₃Rb₃ octahedron, angles 80 to 99°]"}, "shortest_distances_of_other_pairs_Å": {"Rb–Pb": 3.8}, "lowest_mixture_of_other_formulas": [{"formula": "Rb5Pb3As3", "space_group": "Pnma", "share_of_atoms": 0.407, "formation_energy_eV_per_atom": -0.483, "structure_is_by_analogy": true}, {"formula": "Rb2As3", "space_group": "Fmmm", "share_of_atoms": 0.37, "formation_energy_eV_per_atom": -0.538, "structure_is_from": "the Materials Project"}, {"formula": "Pb", "share_of_atoms": 0.222}], "energy_above_that_mixture_meV_per_atom": -57}, "notes_on_the_results": {"notes": ["With a gap as narrow as this crystal's, r²SCAN+rVV10 can put the wrong valley lowest, as it does in Ge.", "Through its 3 As, Pb shares corners with 6 Pb (Pb–As–Pb 99°). That count leaves out Rb.", "The strongest bonds, judged by their lengths, form a three-dimensional network only if contacts that aren't among the listed neighbours are counted too, of which the shortest is Rb–Pb at 3.80 Å.", "The relaxed crystal is itself among the listed phases, one from Alexandria.", "No moments survive from a start with parallel spins.", "The band gap is indirect, from a point near k = (0.05, 0.05, 0) to Γ. At their nearest, the two edges' k-points lie 0.14 Å⁻¹ apart. The least direct gap lies at a point near k = (0.03, 0.03, 0). Here k is in the reciprocal axes of the conventional cell."], "on_the_method": {"known_error": "On compounds with a large volume per atom in our tests, it missed measured formation enthalpies by 0.06 eV per atom and volumes by 1.7% on average. Its competing phases and elements may have used any of our builds. Put on one zero, their energies agreed within 0.13 meV per atom in nine of ten, but about one magnetic run in fifty ended in another state."}}, "run_times": {"relaxation_and_ground_state": ["The learned potential PET-MAD, first guess at the structure, which DFT may not use (6 atoms): 15 s on 4 vCPUs (AMD EPYC).", "Our DFT code, r²SCAN+rVV10 single point, 3 runs (6 atoms): from 7 s (72 k-points) to 17 s (54 k-points, spin-polarised) on 4 vCPUs (Intel Xeon), summing to 40 s.", "Our DFT code, r²SCAN+rVV10 relaxation (6 atoms, 147 k-points, 6 steps): 19 s on 4 vCPUs (Intel Xeon).", "Our DFT code, r²SCAN+rVV10 single point with band energies, 5 runs (6 atoms, 147 k-points): from 10 s (bands at 14 k-points) to 21 s (bands at 83 k-points) on 4 vCPUs (Intel Xeon), summing to 66 s.", "Our DFT code, r²SCAN+rVV10+SOC single point with band energies, 2 runs (6 atoms, 72 k-points): 11 s (with a search for the band edges over many further k-points) and 12 s (bands at 11 k-points) on 16 vCPUs (Intel Xeon).", "Together these used 15 vCPU-minutes."]}}